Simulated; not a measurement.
{"formula": "Cs2TeCl6", "space_group": "Fm-3m", "property": "Seebeck coefficient against doping and temperature", "of": {"carriers": "electrons"}, "method": {"name": "Boltzmann equation at a constant relaxation time, on HSE06's bands with spin–orbit coupling, as our own script fitted them to its levels and r²SCAN's", "program": "The DFT code and BoltzTraP2 26.3.1", "known_error": "In our only tests with gaps over 1 eV in r²SCAN, on three oxides and TiCoSb, whose gaps reach 2.2 eV, it fell short of all 14 measured coefficients, typically by a third."}, "notes": ["BoltzTraP2 interpolated the bands from 69 k-points that symmetry leaves distinct, and misses further points near the edges by about 1 meV.", "Each mass is that of one parabolic band with as many electrons and the same conductivity or Seebeck coefficient.", "While one sign of carrier conducts, the coefficient depends on how the relaxation time changes with energy, and not on its length. The second set of values has scattering in proportion to the density of states, which in doped crystals missed measurements by more, nearly always falling short, and sometimes had the wrong sign.", "The highest power factor is sought among the dopings of 10¹⁷ to 10²¹ per cm³ that give the coefficient the carriers' own sign, and leave the Fermi level within 0.5 eV of the gap.", "Doping only moves the Fermi level in the static crystal's bands, which is crude at 10²¹ per cm³. Phonon drag and polarons are left out, and whether the crystal can be so doped or so heated isn't calculated.", "The remaining notes are on the crystal's structure and ground state.", "The gap of a halide in r²SCAN+rVV10 is typically 25 to 35% too narrow, by our tests.", "With spin–orbit coupling a gap in r²SCAN+rVV10 is usually too narrow, so it needn't be nearer the real one than the gap without."], "structure": {"cell": {"a": 10.37}, "sites": [["Cs", "8c", 0.25, 0.25, 0.25], ["Te", "4a", 0, 0, 0], ["Cl", "24e", 0.2462, 0, 0]], "relaxed_in": "r²SCAN+rVV10", "starting_structure": "a measured one from the Crystallography Open Database"}, "values": {"net_doping_per_cm3": [1e+18, 1e+19, 1e+20, 1e+21], "seebeck_coefficient_microvolt_per_K": {"300 K": [-584, -387, -201, -65], "600 K": [-678, -480, -284, -102], "900 K": [-714, -516, -318, -121]}, "seebeck_coefficient_with_scattering_by_density_of_states_microvolt_per_K": {"300 K": [-513, -316, -132, -16], "600 K": [-610, -412, -218, -57], "900 K": [-664, -465, -269, -86]}, "conductivity_over_relaxation_time_1e18_per_ohm_m_s": {"300 K": [0.034, 0.34, 3.2, 21], "600 K": [0.024, 0.24, 2.3, 17], "900 K": [0.018, 0.18, 1.7, 14]}, "fermi_level_above_the_conduction_band_bottom_eV": {"300 K": [-0.11, -0.05, 0.02, 0.13], "600 K": [-0.29, -0.17, -0.05, 0.11], "900 K": [-0.49, -0.31, -0.13, 0.08]}, "conductivity_mass_in_electron_masses": {"300 K": [0.83, 0.83, 0.88, 1.3], "600 K": [1.2, 1.2, 1.2, 1.6], "900 K": [1.6, 1.6, 1.6, 2.1]}, "seebeck_mass_in_electron_masses": {"300 K": [2.0, 2.0, 2.1, 2.2], "600 K": [2.1, 2.1, 2.1, 1.9], "900 K": [1.8, 1.8, 1.8, 1.5]}, "highest_power_factor_over_relaxation_time_1e10_W_per_m_K2_s": {"300 K": 14, "600 K": 25, "900 K": 26}, "doping_at_that_power_factor_per_cm3": {"300 K": 3e+20, "600 K": 4e+20, "900 K": 4e+20}, "seebeck_coefficient_at_that_power_factor_microvolt_per_K": {"300 K": -139, "600 K": -179, "900 K": -194}, "gap_of_these_bands_eV": 3.16}, "ground_state": {"method": "r²SCAN+rVV10", "program": "dft", "energy_above_hull_meV_per_atom": 0, "magnetic_order": "none"}, "notes_on_the_results": {"notes": ["The bands are r²SCAN's, corrected by a fit to HSE06's own levels at 51 k-points. Near the edges the fit misses a point that is left out of it by about 1 meV, on average.", "The bands have a gap of 3.16 eV, against a gap of 2.67 eV in r²SCAN with spin–orbit coupling.", "Within 0.3 eV of their bottom, the conduction bands have minima at L (4 valleys) and at Γ (one valley, 0.08 eV higher). Valleys with a barrier of under 15 meV between them count as one."]}, "run_times": {"this_property": ["r²SCAN single point, 2 runs (9 atoms): 7 s (5×5×5 k-mesh) and 8 s (4×4×4 k-mesh) on 4 vCPUs (AMD EPYC).", "r²SCAN single point with band energies, 2 runs (9 atoms, 4×4×4 k-mesh): 6 s (bands at 22 k-points) and 8 s (bands at 13 k-points) on 4 vCPUs (AMD EPYC).", "r²SCAN+SOC single point with band energies, 3 runs (9 atoms, 4×4×4 k-mesh): from 11 s (bands at 10 k-points) to 22 s (bands at 71 k-points) on 16 vCPUs (AMD EPYC), summing to 45 s.", "r²SCAN+SOC single point with band energies (9 atoms, 4×4×4 k-mesh, bands at 3 k-points): 14 s on 4 vCPUs (AMD EPYC).", "Gaussian-process model of a hybrid's correction to the bands, 3 runs: 1 to 2 s each on 4 vCPUs (AMD EPYC), summing to 5 s.", "HSE06+SOC single point with band energies, 2 runs (9 atoms, 16 k-points, light settings): 70 s (bands at 20 k-points) and 97 s (bands at 28 k-points) on 16 vCPUs (AMD EPYC).", "BoltzTraP2, band interpolation and Boltzmann transport (9 atoms, 4 bands, 69 irreducible k-points): 4 s on 4 vCPUs (AMD EPYC).", "BoltzTraP2, band interpolation and search for valleys (9 atoms, 4 bands, 69 irreducible k-points): 2 s on 4 vCPUs (AMD EPYC).", "Together these used 60 vCPU-minutes."]}}